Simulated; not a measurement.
{"formula": "NbCoAs2", "space_group": "Pnma", "property": "relaxed structure and formation energy", "method": {"name": "r²SCAN", "program": "dft", "known_error": "On magnetic metals in our tests, it missed measured formation enthalpies by 0.08 eV per atom and volumes by 2% on average. Its competing phases and elements may have used any of our builds. Put on one zero, their energies agreed within 0.13 meV per atom in nine of ten, but about one magnetic run in fifty ended in another state."}, "notes": ["A learned potential took the relaxation's first steps, and DFT finished it. No distortion of lower symmetry was looked for, except any that an order of spins or orbitals brings, so the crystal may be unstable against one.", "In our tests the cohesive energies of 22 transition metals missed by 0.4 eV per atom on average, and a compound carries its elements' errors in proportion.", "The states at the Fermi level are averaged over about 0.1 eV.", "A label such as As1 counts that element's sites, in the structure's order.", "The formation energy is relative to bcc Nb, ferromagnetic fcc Co (lower in r²SCAN than its usual form) and black As (not its usual form).", "Our list of phases has no other structure of this formula, so none was compared.", "r²SCAN puts the magnetic metals Cr, Fe and Co too low in energy beside many of their compounds, so one that has been made can seem unstable, most of all where that element is among its competing phases. In our tests, the formation energies of CoSb, Co₂P, Zr₂Co, HfCo₂, FeGe, FeSi and Cr₃Si lay about 0.1 to 0.2 eV per atom above measured ones, but those of Pt's alloys with Cr or Fe (CrPt₃, FePt, FePt₃ and Fe₃Pt) lay about as far below.", "r²SCAN can give a metal moments that are too large, or that the real one lacks, and can choose the wrong order."], "values": {"formation_energy_eV_per_atom": -0.466, "energy_above_hull_meV_per_atom": 42, "cohesive_energy_eV_per_atom": 4.69, "band_gap_eV": 0.0, "states_at_fermi_level_per_eV_per_atom": 0.5, "unenhanced_sommerfeld_coefficient_mJ_per_K2_per_mol_of_atoms": 1.18, "density_g_per_cm3": 8.2, "volume_Å3_per_atom": 15.28, "magnetic_order": "antiferromagnetic", "kind_of_order_is_decided_in_this_method": true, "net_moment_μB_per_formula_unit": 0.0, "dimensions_of_bonding": 3, "is_polar": false, "nearest_neighbours_Å": {"Co–As": 2.32, "Nb–As": 2.61}, "neighbours": {"Nb": "7 As at 2.61 to 2.87 Å, 3 Co (1 at 2.94, 1 at 3.01 and 1 at 3.03 Å) and 4 Nb (2 at 3.41 and 2 at 3.49 Å)", "Co": "5 As (1 at 2.32, 2 at 2.33 and 2 at 2.44 Å), 2 Co at 2.81 Å and 3 Nb (1 at 2.94, 1 at 3.01 and 1 at 3.03 Å) [CoAs₅ square pyramid]", "As1": "2 Co at 2.33 Å (97° apart) and 4 Nb (2 at 2.61 and 2 at 2.63 Å)", "As2": "3 Co (1 at 2.32 and 2 at 2.44 Å) and 3 Nb (2 at 2.69 and 1 at 2.87 Å)"}, "lowest_mixture_of_other_formulas": [{"formula": "Nb4Co5As5", "space_group": "I-4", "share_of_atoms": 0.389, "formation_energy_eV_per_atom": -0.504, "structure_is_from": "OQMD"}, {"formula": "CoAs2", "space_group": "P2_1/c", "share_of_atoms": 0.333, "formation_energy_eV_per_atom": -0.277, "structure_is_from": "the Materials Project"}, {"formula": "NbAs", "space_group": "I4_1md", "share_of_atoms": 0.278, "formation_energy_eV_per_atom": -0.792, "structure_is_from": "the Materials Project"}], "energy_above_that_mixture_meV_per_atom": 42}, "structure": {"cell": {"a": 5.581, "b": 3.493, "c": 12.538}, "sites": [["Nb", "4c", 0.0027, 0.25, 0.1722], ["Co", "4c", 0.0112, 0.25, 0.4125], ["As", "4c", 0.1475, 0.25, 0.6885], ["As", "4c", 0.2058, 0.25, 0.9621]], "relaxed_in": "r²SCAN", "before_relaxation": {"source": "a calculated one from the Open Quantum Materials Database", "space_group": "Pnma", "cell": {"a": 5.56, "b": 3.528, "c": 12.553}, "sites": [["Nb", "4c", 0.0056, 0.25, 0.1732], ["Co", "4c", 0.012, 0.25, 0.4134], ["As", "4c", 0.1426, 0.25, 0.6871], ["As", "4c", 0.2016, 0.25, 0.9618]]}}, "notes_on_the_results": {"notes": ["The hull is built from a list of measured and predicted phases of these elements, in the same method. Most of those were relaxed by a learned potential and then loosely by DFT, which in a few left the potential's cell as it was. Where a further search of such a phase's structure and magnetic order ended lower and lowers the hull, that result counts.", "Through its 7 As, Nb shares faces with 2 Nb and 1 Co, edges with 4 Nb and 2 Co, and corners with 4 Nb and 10 Co. Through its 5 As, Co shares a face with 1 Nb, edges with 2 Nb and 4 Co, and corners with 10 Nb.", "The relaxed crystal is itself among the listed phases, one built by analogy with a form of NbNiAs₂."]}, "run_times": {"relaxation_and_ground_state": ["The learned potential PET-OMat, first guess at the structure, which DFT may not use (16 atoms): 9 s on 4 vCPUs (AMD EPYC).", "r²SCAN single point, 2 runs (16 atoms): 13 s (140 k-points, light settings) and 70 s (40 k-points, spin-polarised) on 4 vCPUs.", "r²SCAN single point, 15 runs (spin-polarised): from 14 s (16 atoms, 140 k-points, light settings) to 2.9 min (32 atoms, 192 k-points) on 16 vCPUs, summing to 12 min.", "r²SCAN relaxation, 4 runs (spin-polarised): from 32 s (16 atoms, 160 k-points, 7 steps) to 3.0 min (32 atoms, 192 k-points, 5 steps) on 16 vCPUs, summing to 6.6 min.", "r²SCAN single point, 4 runs (spin-polarised, light settings): from 64 s (16 atoms, 140 k-points) to 5.1 min (32 atoms, 84 k-points) on 16 vCPUs, summing to 13 min.", "r²SCAN single point with band energies (32 atoms, 192 k-points, bands at 160 k-points, spin-polarised): 3.6 min on 16 vCPUs (Intel Xeon).", "Together these used 9.6 vCPU-hours."]}}